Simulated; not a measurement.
{"formula": "Cu3NbTe4", "space_group": "P-43m", "property": "self-trapping of a carrier as a small polaron", "of": {"carrier": "hole"}, "method": {"name": "r²SCAN+rVV10 supercell at one k-point, searched from several distortions in PBEsol, with the carrier's self-interaction avoided by taking its energy from an orbital of the distorted, neutral cell and its forces from a run with a twentieth of it", "program": "VASP 6.6.1, with our DFT code for the permittivities", "known_error": "In 34 cases in oxides and halides, of which only three were free holes, it agreed with measurement on whether a carrier traps itself."}, "notes": ["A starting distortion around a single atom was calculated for Te and Cu, and for no other element.", "The values leave out spin–orbit coupling.", "The remaining notes are on the crystal's structure and ground state.", "r²SCAN+rVV10 puts Cu's and Ag's filled d levels too high, so such a compound's gap is typically 0.6 to 1.1 eV too narrow, and can close."], "values": {"trapping_energy_eV": 0.0}, "structure": {"cell": {"a": 5.906}, "sites": [["Cu", "3c", 0, 0.5, 0.5], ["Nb", "1b", 0.5, 0.5, 0.5], ["Te", "4e", 0.2408, 0.2408, 0.2408]], "relaxed_in": "r²SCAN+rVV10", "starting_structure": "a calculated one from the Materials Project"}, "ground_state": {"method": "r²SCAN+rVV10", "program": "our DFT code", "energy_above_hull_meV_per_atom": 0, "magnetic_order": "none"}, "notes_on_the_results": {"notes": ["The supercell has 48 atoms, and its images lie 10.2 Å apart. In that cell, at one mean-value k-point, away from Γ, VASP relaxed four starting distortions with PBEsol, in which none bound the hole, and then the likeliest of them with r²SCAN+rVV10. In r²SCAN+rVV10, at that k-point, the undistorted cell's highest filled orbital is 53% on Te and 47% on Cu, counting only what lies within spheres about the atoms.", "No self-trapped hole was found. From the likeliest starting structure it spread too far to count as localised in both functionals, even when the forces that it exerts on the atoms were artificially increased. So the trapping energy is given as 0. A large polaron, wider than the cell, isn't ruled out."]}, "run_times": {"this_property": ["Our DFT code, r²SCAN single point, 2 runs (8 atoms): 13 s (256 k-points) and 15 s (54 k-points) on 4 vCPUs.", "Our DFT code, r²SCAN single point with band energies, 2 runs (8 atoms, 54 k-points): 7 s (bands at 19 k-points) and 8 s (bands at 13 k-points) on 4 vCPUs (Intel Xeon).", "Our DFT code, r²SCAN DFPT Γ-point phonons, permittivity and Born charges with their ground state (8 atoms, 5×5×5 k-mesh, further k-points of its own for the field's response): 90 s on 16 vCPUs (AMD EPYC)."]}}